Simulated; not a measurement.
{"formula": "SrAs2O6", "space_group": "P-31m", "property": "electric field gradients and quadrupole couplings", "method": {"name": "r²SCAN", "program": "dft", "known_error": "In our tests on 74 crystals, 83 quadrupole couplings of various elements lay typically 10% from the measured ones, and within 25% four times in five, though small ones can be far off."}, "notes": ["The gradients are for atoms at rest. Vzz is the tensor's principal value of largest size. A coupling is the size of eQVzz/h, for the isotope's tabulated quadrupole moment Q (Stone, IAEA, INDC(NDS)-0833, 2021).", "The remaining notes are on the crystal's structure and ground state.", "The gap in r²SCAN is typically 20 to 30% too narrow, by our tests."], "caution": "Some of these results are doubtful; see the notes after them.", "structure": {"cell": {"a": 4.871, "c": 5.46}, "sites": [["Sr", "1a", 0, 0, 0], ["As", "2d", "1/3", "2/3", 0.5], ["O", "6k", 0.3829, 0, 0.31]], "relaxed_in": "r²SCAN", "starting_structure": "a calculated one from the Materials Project"}, "values": {"sites": {"Sr": {"Vzz_1e21_V_per_m2": -8.29, "asymmetry": 0.0, "isotope": "87Sr", "quadrupole_coupling_size_MHz": 61.1, "highest_NQR_line_MHz": 10.2}, "As": {"Vzz_1e21_V_per_m2": 1.0, "asymmetry": 0.0, "Vzz_axis": "along c", "isotope": "75As", "quadrupole_coupling_size_MHz": 7.55, "highest_NQR_line_MHz": 3.77}, "O": {"Vzz_1e21_V_per_m2": -10.9, "asymmetry": 0.95, "isotope": "17O", "quadrupole_coupling_size_MHz": 6.78, "highest_NQR_line_MHz": 1.81}}}, "ground_state": {"method": "r²SCAN", "program": "dft", "energy_above_hull_meV_per_atom": 0, "magnetic_order": "none"}, "notes_on_the_results": {"notes": ["By Löwdin's projections, As's p orbital along the axis of Vzz holds 0.66 electrons, and the two across it 0.66 each on average. These counts move charge from anions to cations, so they compare only between sites with like neighbours, and to about 0.03 electron. So small an imbalance says little about the gradient.", "Where the asymmetry is near 1, Vzz's sign and axis say little."]}, "run_times": {"this_property": ["r²SCAN single point with electric field gradients (9 atoms, 448 k-points): 7 s on 4 vCPUs (Intel Xeon).", "r²SCAN single point (9 atoms, 448 k-points): 12 s on 4 vCPUs (AMD EPYC).", "Together these used 76 vCPU-seconds."]}}